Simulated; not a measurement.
{"formula": "Nb2Ru3Sn2", "space_group": "R3m", "property": "refractive index and optical absorption", "method": {"name": "r²SCAN by independent particles, moved to HSE06's gap, without excitons, local fields, phonons or spin–orbit coupling", "program": "dft", "known_error": "In our tests on 54 crystals with direct gaps over 1.2 eV, it missed the refractive index measured below the gap by 3% on average, while Abbe numbers were about a quarter too high, and absorption near the edge was often only half the measured."}, "notes": ["The onsets share the error of HSE06's gap. In our tests on 13 compounds of Ru, Rh or Os without moments, to which it gave under 2.3 eV, HSE06's gap was always wider than the measured one, by 0.35 eV on average.", "Coordinates of k are in the reciprocal axes of the conventional cell.", "The remaining notes are on the crystal's structure and ground state.", "In an intermetallic compound, boride, carbide or silicide of a transition metal, the gap in r²SCAN can be too wide as well as too narrow."], "caution": "Some of these results are doubtful; see the notes after them.", "values": {"refractive_index_at_long_wavelengths": 4.88, "electronic_permittivity": 23.8, "refractive_index_at_589_nm": 6.17, "refractive_index_at_589_nm_by_polarisation": {"across c": 6.28, "along c": 5.96}, "birefringence_at_long_wavelengths": 0.08, "birefringence_at_589_nm": 0.322, "abbe_number": null, "onset_of_direct_absorption_at_1_per_μm_eV": 1.46, "onset_above_band_gap_eV": 0.75, "onset_of_direct_absorption_at_10_per_μm_eV": 1.69, "direct_absorption_at_589_nm_per_μm": 53, "efficiency_of_an_ideal_solar_cell_0.5_μm_thick_by_direct_absorption_percent": 11.6}, "structure": {"cell": {"a": 4.44, "c": 21.544}, "sites": [["Nb", "3a", 0, 0, 0], ["Nb", "3a", 0, 0, 0.4931], ["Ru", "3a", 0, 0, 0.1235], ["Ru", "3a", 0, 0, 0.6191], ["Ru", "3a", 0, 0, 0.8717], ["Sn", "3a", 0, 0, 0.2535], ["Sn", "3a", 0, 0, 0.7425]], "relaxed_in": "r²SCAN", "starting_structure": "a calculated one from the Open Quantum Materials Database"}, "ground_state": {"method": "r²SCAN", "program": "dft", "energy_above_hull_meV_per_atom": 0, "magnetic_order": "none"}, "notes_on_the_results": {"notes": ["Every transition is moved up by 0.52 eV, which makes the least direct gap 1.44 eV, as in HSE06. The band gap in HSE06 is 0.71 eV, and without phonons nothing is absorbed between the two.", "The transition across r²SCAN's least direct gap, at the zone-boundary point k = (0, 0.5, 1), is weak: its Kane energy 2|p|²/m is 0.26 eV, as a mean over polarisations (0.39 across c and 0.00 along c). The first transition at that point whose mean Kane energy is 1 eV or more lies 0.89 eV higher.", "The polarisations' onsets lie close together: their spread, from where one reaches 1 per μm to where all do, is 0.01 eV.", "Up to 8 eV, the mean ε₂, smoothed, has a peak of 36 at 2.9 eV.", "Light of 589 nm lies above the direct gap, so the index there is the real part of a complex one, which we haven't tested and which can change fast with the wavelength. The mean index doesn't rise from 656 nm to 486, where it is 6.72 and 5.30, so it has no Abbe number.", "Sunlight (AM1.5G) offers 60.2 mA/cm² above the band gap of 0.71 eV, of which a film 500 nm thick on a mirror, with no reflection at its front, absorbs 30.4 by direct transitions. With only the radiative loss of a perfect absorber with that gap, a film's efficiency would be 11.6%. With so indirect a gap a real film also absorbs with a phonon's help, as silicon does, and could be far more efficient.", "Spin–orbit coupling, which is left out, narrows the least direct gap by 0.06 eV, and may move the onsets by as much."]}, "run_times": {"this_property": ["HSE06 single point with band energies (7 atoms, 108 k-points, bands at 5 k-points): 27 s on 16 vCPUs (AMD EPYC).", "r²SCAN single point with independent-particle optics, 2 runs (7 atoms, 256 k-points): 25 s (1 k-point for the optics, 36 empty bands) and 17 min (51 empty bands) on 4 vCPUs (AMD EPYC).", "Together these used 75 vCPU-minutes."]}}